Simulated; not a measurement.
{"formula": "Ba2RhPtN", "space_group": "P4/mmm", "property": "magnetic moments under pressure", "method": {"name": "r²SCAN+rVV10, from cells of slightly less and more volume with the shape and atoms relaxed, at 0 K", "program": "dft", "known_error": "In our tests of r²SCAN on three strongly magnetic metals, the net moment's fall with pressure was within 12% of the measured one in two of them, but three times too small in YFe₂, and in 29 crystals whose d ln m/d ln V was 1 or more, another meta-GGA found no magnetic order in half, and typically differed by a factor of two in the rest."}, "notes": ["The values leave out spin–orbit coupling."], "caution": "The crystal's structure or ground state is in some doubt; see the notes after the results.", "values": {"log_moment_slope_with_log_volume": 2.15, "hydrostatic_bulk_modulus_GPa": 69.2}, "structure": {"cell": {"a": 5.644, "c": 3.742}, "sites": [["Ba", "2e", 0, 0.5, 0.5], ["Rh", "1a", 0, 0, 0], ["Pt", "1c", 0.5, 0.5, 0], ["N", "1b", 0, 0, 0.5]], "relaxed_in": "r²SCAN+rVV10", "starting_structure": "a calculated one from the Alexandria database"}, "ground_state": {"method": "r²SCAN+rVV10", "program": "dft", "energy_above_hull_meV_per_atom": 68, "magnetic_order": "antiferromagnetic"}, "notes_on_the_results": {"notes": ["With 2% less and more volume (steps of 0.02 in ln V), and the shape and atoms relaxed, in the same magnetic order, the pressure changes by +1.44 and −1.33 GPa, which is a bulk modulus of 69.2 GPa. Each 1% of volume changes a by 0.42% and c by 0.15%.", "The integral of the spin density's size, which is 0.08 μB per atom, changes by −4.46% when squeezed and by +4.12% when stretched, so d ln m/d ln V is 2.15.", "The remaining notes are on the crystal's structure and ground state.", "Only some starts reach its moments, and DFT often gives such a metal moments that the real one lacks, so this one's may not be real.", "The ground state's bands, in r²SCAN+rVV10, touch or overlap only slightly, and that functional can close a real gap.", "Spin–orbit coupling takes the ground state's density of states at the Fermi level from 0.07 to 0.12 per eV per atom."]}, "run_times": {"this_property": ["r²SCAN+rVV10 relaxation in a fixed cell, 6 runs (10 atoms, 420 k-points, spin-polarised, 1 step): 20 to 32 s each on 16 vCPUs (Intel Xeon), summing to 2.7 min."]}}